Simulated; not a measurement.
{"formula": "GeWO4", "space_group": "C2/c", "property": "Bader charges", "method": {"name": "r²SCAN+U (U = 3 eV on W), with Bader's analysis of the density", "program": "our DFT code", "known_error": "In our tests on over 100 crystals, our DFT code's and VASP's mean charges of an element differed by 0.01 e in the median, and by about 0.3 e at most, in perchlorates, where our DFT code's match a calculation with all the electrons."}, "notes": ["Sites are numbered by element in the order of the structure's list, and are given only where an element's atoms differ by 0.05 e or more.", "A Bader charge is not an oxidation state: in a salt it's usually smaller, and in an alloy it also counts how the atoms share the space.", "Our own script averages the atoms' charges, and gives any maximum of the density on a bond between two like atoms of a non-metal or metalloid to those atoms.", "The values leave out spin–orbit coupling.", "The remaining notes are on the crystal's structure and ground state.", "In our tests on oxides, the gap in r²SCAN with a U missed measured ones by 0.5 eV on average, and was about as often too wide as too narrow."], "structure": {"cell": {"a": 11.305, "b": 5.8, "c": 5.032, "beta": 112.15}, "sites": [["Ge", "4c", 0.25, 0.25, 0], ["W", "4e", 0, 0.1855, 0.25], ["O", "8f", 0.0994, 0.0929, 0.6368], ["O", "8f", 0.1183, 0.3739, 0.2176]], "relaxed_in": "r²SCAN+U (U = 3 eV on W)", "starting_structure": "a calculated one from the Open Quantum Materials Database"}, "values": {"mean_charges_e": {"Ge": 1.5, "W": 3.11, "O": -1.15}, "charges_of_unlike_sites_e": {"O1": -1.23, "O2": -1.08}, "mean_basin_volumes_Å3": {"Ge": 14.3, "W": 9.1, "O": 13.3}}, "ground_state": {"method": "r²SCAN+U", "program": "our DFT code", "energy_above_hull_meV_per_atom": 239, "magnetic_order": "none"}, "notes_on_the_results": {"notes": ["The remaining notes are on the crystal's structure and ground state.", "Another structure of this formula, one from the Materials Project in space group Pnna, lies 159 meV per atom below the crystal."]}, "run_times": {"this_property": ["Our DFT code, r²SCAN+U single point with Bader charges (12 atoms, 256 k-points): 29 s on 4 vCPUs (AMD EPYC)."]}}